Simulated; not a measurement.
{"formula": "Sc3GaAl3", "space_group": "Imm2", "property": "relaxed structure and formation energy", "method": {"name": "r²SCAN", "program": "dft", "known_error": "On alloys and other crystals with few anions or none in our tests, it missed measured formation enthalpies by 0.05 eV per atom and volumes by 1.5% on average. Its competing phases and elements may have used any of our builds. Put on one zero, their energies agreed within 0.13 meV per atom in nine of ten, but about one magnetic run in fifty ended in another state."}, "notes": ["A learned potential took the relaxation's first steps, and DFT finished it. No distortion of lower symmetry was looked for, except any that an order of spins or orbitals brings, so the crystal may be unstable against one.", "The hull is built from a list of measured and predicted phases of these elements, in the same method. Most of those were relaxed by a learned potential and then loosely by DFT, which in a few left the potential's cell as it was.", "In our tests the cohesive energies of 22 transition metals missed by 0.4 eV per atom on average, and a compound carries its elements' errors in proportion.", "The states at the Fermi level are averaged over about 0.1 eV.", "A label such as Sc1 counts that element's sites, in the structure's order.", "The formation energy is relative to hcp Sc (ferromagnetic in r²SCAN, unlike the real metal; the moments lower that metal by about 40 meV per Sc atom), α-Ga and fcc Al.", "Our list of phases has no other structure of this formula, so none was compared.", "r²SCAN can give a metal moments that are too large, or that the real one lacks, and can choose the wrong order."], "caution": "Some of these results are doubtful; see the notes after them.", "values": {"formation_energy_eV_per_atom": -0.506, "energy_above_hull_meV_per_atom": 65, "cohesive_energy_eV_per_atom": 4.18, "band_gap_eV": 0.0, "states_at_fermi_level_per_eV_per_atom": 0.5, "unenhanced_sommerfeld_coefficient_mJ_per_K2_per_mol_of_atoms": 1.17, "density_g_per_cm3": 3.55, "volume_Å3_per_atom": 19.09, "magnetic_order": "ferromagnetic", "kind_of_order_is_decided_in_this_method": false, "net_moment_μB_per_formula_unit": 0.99, "dimensions_of_bonding": 3, "is_polar": true, "nearest_neighbours_Å": {"Ga–Al": 2.51, "Al–Al": 2.59, "Sc–Al": 2.92, "Sc–Ga": 2.93}, "neighbours": {"Sc1": "5 Al (4 at 2.92 and 1 at 3.00 Å), 2 Ga at 2.93 Å and 6 Sc (2 at 3.30 and 4 at 3.35 Å)", "Sc2": "7 Al (4 at 2.92, 2 at 2.96 and 1 at 2.98 Å) and 6 Sc (2 at 3.30 and 4 at 3.35 Å)", "Sc3": "4 Ga at 3.00 Å, 8 Al (4 at 3.00, 2 at 3.11 and 2 at 3.14 Å) and 2 Sc at 3.30 Å", "Ga": "3 Al (1 at 2.51 and 2 at 2.58 Å) and 6 Sc (2 at 2.93 and 4 at 3.00 Å)", "Al1": "2 Ga at 2.58 Å (115° apart), 7 Sc (4 at 2.92, 1 at 2.98 and 2 at 3.11 Å) and 2 Al at 3.30 Å", "Al2": "4 Al (2 at 2.59 and 2 at 3.30 Å, the nearest two 114° apart) and 7 Sc (4 at 2.92, 1 at 3.00 and 2 at 3.14 Å)", "Al3": "1 Ga at 2.51 Å, 2 Al at 2.59 Å and 6 Sc (2 at 2.96 and 4 at 3.00 Å)"}, "shortest_distances_of_other_pairs_Å": {"Ga–Ga": 3.3}, "lowest_mixture_of_other_formulas": [{"formula": "ScAl2", "space_group": "Fd-3m", "share_of_atoms": 0.643, "formation_energy_eV_per_atom": -0.53, "structure_is_from": "the Materials Project"}, {"formula": "Sc3Ga2", "space_group": "I4/mcm", "share_of_atoms": 0.357, "formation_energy_eV_per_atom": -0.643, "structure_is_from": "the Materials Project"}], "energy_above_that_mixture_meV_per_atom": 65}, "structure": {"cell": {"a": 3.295, "b": 4.341, "c": 18.678}, "sites": [["Sc", "2a", 0, 0, 0], ["Sc", "2a", 0, 0, 0.396], ["Sc", "2b", 0, 0.5, 0.1966], ["Ga", "2b", 0, 0.5, 0.63], ["Al", "2a", 0, 0, 0.5556], ["Al", "2a", 0, 0, 0.8395], ["Al", "2b", 0, 0.5, 0.7642]], "relaxed_in": "r²SCAN", "before_relaxation": {"source": "a calculated one from the Alexandria database", "space_group": "Imm2", "cell": {"a": 3.29, "b": 4.366, "c": 18.762}, "sites": [["Sc", "2a", 0, 0, 0], ["Sc", "2a", 0, 0, 0.3975], ["Sc", "2b", 0, 0.5, 0.1977], ["Ga", "2b", 0, 0.5, 0.6309], ["Al", "2a", 0, 0, 0.5555], ["Al", "2a", 0, 0, 0.841], ["Al", "2b", 0, 0.5, 0.7654]]}}, "notes_on_the_results": {"notes": ["The magnetic order is undecided, since the lowest states are too close to rank with confidence."]}, "run_times": {"relaxation_and_ground_state": ["The learned potential PET-MAD, first guess at the structure, which DFT may not use (7 atoms): 13 s on 4 vCPUs (AMD EPYC).", "r²SCAN single point, 7 runs (7 atoms): from 11 s (80 k-points, spin-polarised) to 26 s (400 k-points, spin-polarised, light settings) on 4 vCPUs (AMD EPYC), summing to 2.4 min.", "r²SCAN single point, 12 runs (spin-polarised): from 12 s (7 atoms, 675 k-points) to 4.2 min (28 atoms, 144 k-points, light settings) on 16 vCPUs (AMD EPYC), summing to 9.8 min.", "r²SCAN relaxation (7 atoms, 336 k-points, spin-polarised, 4 steps): 12 s on 16 vCPUs (AMD EPYC).", "r²SCAN single point with band energies (7 atoms, 720 k-points, bands at 282 k-points, spin-polarised): 32 s on 16 vCPUs (AMD EPYC).", "Together these used 3.0 vCPU-hours."]}}